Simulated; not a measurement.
{"formula": "SrCaZnAsP", "space_group": "Cmc2_1", "property": "Seebeck coefficient against doping and temperature", "of": {"carriers": "holes"}, "method": {"name": "Boltzmann equation at a constant relaxation time, on r²SCAN's bands with spin–orbit coupling", "program": "The DFT code and BoltzTraP2 26.3.1", "known_error": "In our only tests with gaps over 1 eV in r²SCAN, on three oxides and TiCoSb, whose gaps reach 2.2 eV, it fell short of all 14 measured coefficients, typically by a third. Our checks add no k-points between the lines that a note describes, so a value can occasionally be off by several times what they show, above all where many bands cross near an edge, as in a supercell."}, "notes": ["Each mass is that of one parabolic band with as many holes and the same conductivity or Seebeck coefficient.", "The values without an axis are for grains of all orientations side by side.", "While one sign of carrier conducts, the coefficient depends on how the relaxation time changes with energy, and not on its length. The second set of values has scattering in proportion to the density of states, which in doped crystals missed measurements by more, nearly always falling short, and sometimes had the wrong sign.", "Doping only moves the Fermi level in the static crystal's bands, which is crude at 10²¹ per cm³. Phonon drag and polarons are left out, and whether the crystal can be so doped or so heated isn't calculated.", "The remaining notes are on the crystal's structure and ground state.", "The gap in r²SCAN is typically 20 to 30% too narrow, by our tests."], "caution": "Some of these results are doubtful; see the notes after them.", "structure": {"cell": {"a": 4.223, "b": 16.565, "c": 6.88}, "sites": [["Sr", "4a", 0, 0.1988, 0], ["Ca", "4a", 0, 0.0244, 0.2975], ["Zn", "4a", 0, 0.4095, 0.1443], ["As", "4a", 0, 0.1642, 0.5471], ["P", "4a", 0, 0.443, 0.5058]], "relaxed_in": "r²SCAN", "starting_structure": "a calculated one from the Open Quantum Materials Database"}, "values": {"net_doping_per_cm3": [1e+18, 1e+19, 1e+20, 1e+21], "seebeck_coefficient_microvolt_per_K": {"300 K": [428, 243, 104, 39], "600 K": [552, 357, 182, 73], "900 K": [614, 428, 241, 101]}, "seebeck_coefficient_with_scattering_by_density_of_states_microvolt_per_K": {"300 K": [342, 161, 52, 8], "600 K": [459, 266, 103, 19], "900 K": [511, 332, 151, 35]}, "seebeck_coefficient_by_axis_microvolt_per_K": {"a": {"300 K": [416, 232, 103, 39], "600 K": [546, 352, 181, 75], "900 K": [606, 427, 243, 106]}, "b": {"300 K": [439, 250, 101, 34], "600 K": [552, 356, 179, 64], "900 K": [616, 423, 235, 91]}, "c": {"300 K": [438, 254, 109, 42], "600 K": [560, 364, 185, 74], "900 K": [623, 432, 244, 100]}}, "conductivity_over_relaxation_time_1e18_per_ohm_m_s": {"300 K": [0.056, 0.54, 4.8, 33], "600 K": [0.048, 0.47, 4.4, 32], "900 K": [0.042, 0.42, 4.0, 31]}, "conductivity_over_relaxation_time_by_axis_1e18_per_ohm_m_s": {"a": {"300 K": [0.077, 0.73, 6.0, 42], "600 K": [0.062, 0.61, 5.5, 41], "900 K": [0.054, 0.53, 5.0, 39]}, "b": {"300 K": [0.037, 0.37, 3.4, 22], "600 K": [0.033, 0.33, 3.1, 21], "900 K": [0.029, 0.28, 2.7, 20]}, "c": {"300 K": [0.053, 0.52, 5.1, 36], "600 K": [0.049, 0.49, 4.7, 35], "900 K": [0.044, 0.44, 4.2, 33]}}, "undoped_seebeck_coefficient_microvolt_per_K": {"600 K": -208, "900 K": -158}, "undoped_seebeck_coefficient_with_scattering_by_density_of_states_microvolt_per_K": {"600 K": -426, "900 K": -353}, "undoped_seebeck_coefficient_by_axis_microvolt_per_K": {"a": {"600 K": -475, "900 K": -356}, "b": {"600 K": 277, "900 K": 240}, "c": {"600 K": 166, "900 K": 101}}, "undoped_conductivity_over_relaxation_time_1e18_per_ohm_m_s": {"600 K": 0.0001, "900 K": 0.0067}, "undoped_conductivity_over_relaxation_time_by_axis_1e18_per_ohm_m_s": {"a": {"600 K": 0.00019, "900 K": 0.012}, "b": {"600 K": 4.7e-05, "900 K": 0.0028}, "c": {"600 K": 7.4e-05, "900 K": 0.005}}, "undoped_carriers_of_each_sign_per_cm3": {"600 K": 850000000000000.0, "900 K": 6.2e+16}, "fermi_level_below_the_valence_band_top_eV": {"300 K": [-0.06, 0.01, 0.11, 0.35], "600 K": [-0.19, -0.06, 0.08, 0.34], "900 K": [-0.35, -0.17, 0.03, 0.32]}, "conductivity_mass_in_electron_masses": {"300 K": [0.51, 0.52, 0.58, 0.85], "600 K": [0.59, 0.59, 0.64, 0.87], "900 K": [0.67, 0.68, 0.71, 0.92]}, "seebeck_mass_in_electron_masses": {"300 K": [0.6, 0.64, 0.82, 1.3], "600 K": [0.79, 0.8, 0.88, 1.3], "900 K": [0.92, 0.93, 0.98, 1.2]}, "highest_power_factor_over_relaxation_time_1e10_W_per_m_K2_s": {"300 K": 5.3, "600 K": 17, "900 K": 32}, "doping_at_that_power_factor_per_cm3": {"300 K": 1e+20, "600 K": 7e+20, "900 K": 6e+20}, "seebeck_coefficient_at_that_power_factor_microvolt_per_K": {"300 K": 104, "600 K": 86, "900 K": 124}, "with_a_coefficient_of_at_least_100_microvolt_per_K": {"highest_power_factor_over_relaxation_time_1e10_W_per_m_K2_s": {"600 K": 17}, "doping_at_that_power_factor_per_cm3": {"600 K": 4e+20}, "seebeck_coefficient_at_that_power_factor_microvolt_per_K": {"600 K": 101}}, "gap_of_these_bands_eV": 1.09}, "ground_state": {"method": "r²SCAN", "program": "dft", "energy_above_hull_meV_per_atom": 0, "magnetic_order": "none"}, "notes_on_the_results": {"notes": ["The undoped crystal's own electrons and holes change the coefficient by 10 μV/K or more up to 10¹⁸ per cm³ at 900 K, and the second set's often at heavier doping and lower temperature too. Those values hang on the gap, and on giving electrons and holes the same relaxation time. r²SCAN usually makes a gap too narrow. HSE06 gives these bands a gap of 1.39 eV.", "The bands have a gap of 1.09 eV, against a gap of 1.12 eV without spin–orbit coupling.", "Within 0.3 eV of their top, the valence bands have maxima at Γ (one valley), at Γ (one valley, 0.07 eV lower) and at Γ (one valley, 0.27 eV lower).", "The sums count the calculated bands' states within 1.2 eV of the band edges, with BoltzTraP2's limit on the Fermi function's argument (fd._FD_XMAX) set to 60. For the second set, our script finds the mean squared velocity at each energy in bins of 0.005 meV, on up to eight randomly shifted k-meshes.", "BoltzTraP2 interpolated the bands from 310 k-points that symmetry leaves distinct, and misses further points near the edges by about 1 meV. The crystal's lattice planes lie up to 8.3 Å apart, so each k-point near a band edge was put on a line of 12 across the zone, at right angles to those planes. As a check, the sums were repeated with lines of half as many, and with a Fourier series that is smoother from one line to the next, each time with other random shifts. That changes the given tables of Seebeck coefficients and conductivities by 2% or less, with a coefficient's size taken as at least 86 μV/K and at most 500.", "The undoped values hang on the gap, and the coefficient above all on the assumption that electrons and holes have the same relaxation time. At 600 and 900 K they hold only for a perfect crystal, since a real one's defects can outnumber so few carriers. At 300 K so few carriers cross the gap that they aren't given.", "The highest power factor is sought among the dopings of 10¹⁷ to 10²¹ per cm³ that give the coefficient the carriers' own sign, and leave the Fermi level within 0.5 eV of the gap. At 600 K its coefficient is under 100 μV/K in size, so the carriers' own conduction of heat would leave a poor thermoelectric."]}, "run_times": {"this_property": ["r²SCAN+SOC single point with band energies, 3 runs (10 atoms, 48 k-points): from 21 s (bands at 40 k-points) to 43 s (bands at 77 k-points) on 16 vCPUs (AMD EPYC), summing to 1.7 min.", "r²SCAN+SOC single point with band energies (10 atoms, 48 k-points, bands at 141 k-points): 12 min on 4 vCPUs (Intel Xeon).", "BoltzTraP2, band interpolation and Boltzmann transport, 3 runs (10 atoms, 18 bands): from 16 s (234 irreducible k-points) to 21 s (310 irreducible k-points) on 4 vCPUs (AMD EPYC), summing to 56 s.", "BoltzTraP2, band interpolation and search for valleys (10 atoms, 18 bands, 175 irreducible k-points): 4 s on 4 vCPUs (AMD EPYC).", "Together these used 81 vCPU-minutes."]}}